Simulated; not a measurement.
{"formula": "KSr2BiF8", "space_group": "I4/mmm", "property": "Bader charges", "method": {"name": "r²SCAN, with Bader's analysis of the density", "program": "our DFT code", "known_error": "In our tests on over 100 crystals, our DFT code's and VASP's mean charges of an element differed by 0.01 e in the median, and by about 0.3 e at most, in perchlorates, where our DFT code's match a calculation with all the electrons."}, "notes": ["A Bader charge is not an oxidation state: in a salt it's usually smaller, and in an alloy it also counts how the atoms share the space.", "Our own script averages the atoms' charges, and gives any maximum of the density on a bond between two like atoms of a non-metal or metalloid to those atoms.", "The values leave out spin–orbit coupling.", "The remaining notes are on the crystal's structure and ground state.", "Without spin–orbit coupling, the gap in r²SCAN of a compound of Pb, Bi or Po can be far wider than the real one, as it is in PbTe and Bi₂Te₃.", "With spin–orbit coupling a gap in r²SCAN is usually too narrow, so it needn't be nearer the real one than the gap without."], "structure": {"cell": {"a": 5.855, "c": 11.368}, "sites": [["K", "2a", 0, 0, 0], ["Sr", "4d", 0, 0.5, 0.25], ["Bi", "2b", 0, 0, 0.5], ["F", "16m", 0.2312, 0.2312, 0.3746]], "relaxed_in": "r²SCAN", "starting_structure": "a calculated one, made by putting other elements into a structure from the Materials Project or the Crystallography Open Database and relaxing it with the learned potential PET-OMat"}, "values": {"mean_charges_e": {"K": 0.89, "Sr": 1.73, "Bi": 2.27, "F": -0.83}, "mean_basin_volumes_Å3": {"K": 17.6, "Sr": 16.6, "Bi": 16.7, "F": 15.5}}, "ground_state": {"method": "r²SCAN", "program": "our DFT code", "energy_above_hull_meV_per_atom": 9, "magnetic_order": "none"}, "run_times": {"this_property": ["Our DFT code, r²SCAN single point with Bader charges (12 atoms, 200 k-points): 14 s on 4 vCPUs (Intel Xeon)."]}}